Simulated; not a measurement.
{"formula": "Mg3Fe2O5", "space_group": "P-1", "property": "band gap", "method": {"name": "HSE06, without phonons or spin–orbit coupling", "program": "dft", "known_error": "In our tests on 44 magnetic insulators of 3d metals, HSE06 missed the measured gap, mostly an edge of absorption, by 0.7 eV on average, and was usually too wide."}, "notes": ["Whether the gap is direct is judged in the zone of the magnetic cell, which is twice as large as the crystal's primitive cell and folds its bands.", "Excitations within a partly filled d shell can absorb light far below this gap.", "The remaining notes are on the crystal's structure and ground state.", "The crystal's structure is within 0.1 Å of space group C2/m.", "r²SCAN+U can choose the wrong magnetic order, or give one to a crystal that really has none.", "With a U, an order of the d orbitals can distort a crystal far more than it really does."], "caution": "The crystal's structure or ground state is in some doubt; see the notes after the results.", "values": {"band_gap_eV": 3.02, "gap_type": "indirect, but nearly direct", "least_direct_gap_eV": 3.04, "sizes_of_the_largest_moments_within_atomic_spheres_μB": {"Fe": 3.44}}, "structure": {"cell": {"a": 4.206, "b": 5.21, "c": 5.233, "alpha": 81.6, "beta": 66.64, "gamma": 66.86}, "sites": [["Mg", "1a", 0, 0, 0], ["Mg", "2i", 0.3992, 0.8032, 0.3953], ["Fe", "2i", 0.1959, 0.4025, 0.2044], ["O", "1d", 0.5, 0, 0], ["O", "2i", 0.1038, 0.186, 0.6112], ["O", "2i", 0.3055, 0.6031, 0.7871]], "relaxed_in": "r²SCAN+U (U = 2.5 eV on Fe)", "starting_structure": "a calculated one from the Materials Project"}, "ground_state": {"method": "r²SCAN+U", "program": "dft", "energy_above_hull_meV_per_atom": 16, "band_gap_eV": 2.62, "magnetic_order": "antiferromagnetic"}, "notes_on_the_results": {"notes": ["The remaining notes are on the crystal's structure and ground state.", "The crystal's relaxation began in space group C2/m with 10 atoms in the primitive cell, and didn't keep that symmetry.", "Learned potentials relaxed some other structures of this formula and put them higher, and DFT didn't calculate them, so one may still be lower.", "The lowest calculated mixture of competing phases rests on the fitted energy of Fe, with which that metal's compounds are usually off by 0.1 eV for each of its atoms, and seldom by over 0.3. Alloys and other metal-rich compounds of Fe are left out in r²SCAN+U, and one of them might lower the mixture."]}, "run_times": {"this_property": ["HSE06 single point with band energies, 2 runs (20 atoms, 45 k-points, bands at 9 k-points, spin-polarised): 59 to 60 s each on 16 vCPUs (AMD EPYC).", "PBEsol+U single point, 2 runs (20 atoms, 18 k-points, spin-polarised): 9 to 20 s each on 4 vCPUs.", "PBEsol+U search for the lowest filling of the orbitals (20 atoms, 18 k-points, spin-polarised, light settings): 59 s on 4 vCPUs (AMD EPYC).", "Together these used 38 vCPU-minutes."]}}